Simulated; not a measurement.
{"formula": "K6Cu2O5", "space_group": "C2/m", "property": "orbital make-up of the electronic states", "method": {"name": "r²SCAN+U (U = 3 eV on Cu), with Löwdin's projections of the states", "program": "our DFT code", "known_error": "In our tests on eleven compounds of Cr to Ni, VASP's U, which acts on other orbitals than our DFT code's, gave the d states 1 to 9 points more of the valence edge, in one made the lowest empty state another band's, and moved the d states' centre up by up to 0.4 eV and the anion's p down by up to 0.6 in the five where those were compared, while another choice of orbitals often changes a share by 10 to 60% of itself."}, "notes": ["Our DFT code projects the states on free atoms' orbitals, made orthogonal by Löwdin's method, and our own script averages over energy, so counts and shares are approximate.", "A shell's centre is the mean energy of the middle 80% of its filled states, over all its element's atoms, and its marks are the means around their 10% and 90% points. Its count includes its share of the bonds, so a formally empty shell has one too.", "What a shell has below the lowest energy that is counted, as in the 2s bands of N, O and F, is left out, so its count can be short.", "Energies are from the valence-band top, and states are counted down to −12 eV, or −17 for K 3p. A shell may have gaps between its marks, so its centre is a mean and needn't be a level. Weight in a distant band can pull a mark far out, and the centre too.", "The U lowers the filled states of the shell that it acts on and raises the empty ones, so these figures depend on its size.", "The shares of the highest filled and the lowest empty state are means over any states that are degenerate with them. Those within 0.3 eV can differ, since a flatter band nearby can outweigh that state.", "The rest of the states lies in shells that aren't named, such as most elements' outer s, or in no orbital, as between the atoms. Most metals' empty p shells aren't projected on, so their neighbours' counts and shares take in part of that weight.", "The remaining notes are on the crystal's structure and ground state.", "In our tests on ten oxides and oxychlorides of divalent Cu, the gap in r²SCAN with a U missed measured ones by 0.4 eV on average, and was from 1.0 too narrow to 0.4 too wide.", "r²SCAN+U can choose the wrong magnetic order, or give one to a crystal that really has none."], "caution": "The crystal's structure or ground state is in some doubt; see the notes after the results.", "structure": {"cell": {"a": 6.741, "b": 11.302, "c": 6.585, "beta": 87.12}, "sites": [["K", "4g", 0, 0.2386, 0], ["K", "4h", 0, 0.2127, 0.5], ["K", "4i", 0.3458, 0, 0.6794], ["Cu", "4i", 0.2058, 0, 0.183], ["O", "2a", 0, 0, 0], ["O", "8j", 0.1784, 0.3668, 0.7112]], "relaxed_in": "r²SCAN+U (U = 3 eV on Cu)", "starting_structure": "a calculated one, made by putting other elements into a structure from the Materials Project or the Crystallography Open Database and relaxing it with the learned potential PET-OMat"}, "values": {"filled_shells": {"K 3p": {"electrons_per_atom": 5.9, "centre_eV": -13.54, "lower_mark_eV": -14.0, "upper_mark_eV": -13.1}, "Cu 3d": {"electrons_per_atom": 9.2, "centre_eV": -3.72, "lower_mark_eV": -5.2, "upper_mark_eV": -1.3}, "O 2p": {"electrons_per_atom": 5.3, "centre_eV": -1.76, "lower_mark_eV": -4.2, "upper_mark_eV": -0.5}}, "shares_within_0.3_eV_of_the_valence_band_top_percent": {"O 2p": 71, "Cu 3d": 23, "the rest": 6}, "shares_within_0.3_eV_of_the_conduction_band_bottom_percent": {"Cu 3d": 51, "O 2p": 41, "the rest": 7}, "shares_of_the_highest_filled_state_percent": {"O 2p": 74, "Cu 3d": 23, "the rest": 3}, "shares_of_the_lowest_empty_state_percent": {"Cu 3d": 52, "O 2p": 38, "the rest": 10}}, "ground_state": {"method": "r²SCAN+U", "program": "our DFT code", "energy_above_hull_meV_per_atom": 40, "magnetic_order": "antiferromagnetic"}, "notes_on_the_results": {"notes": ["The highest energy at which K 3p holds most of the states is −12.91 eV, and the next band begins 7.20 eV above that.", "The remaining notes are on the crystal's structure and ground state.", "Against the structure on which the magnetic orders were first compared, the lowest one's relaxation strains the crystal by up to 1.2% and shifts atoms by up to 0.14 Å.", "The electrons with a U may settle in several states, and this is the lowest that a search found in this cell."]}, "run_times": {"this_property": ["Our DFT code, r²SCAN+U single point with density of states (13 atoms, 100 k-points, 900-point k-mesh for the density of states, spin-polarised): 2.8 min on 16 vCPUs (Intel Xeon)."]}}